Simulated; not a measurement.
{"material": "amorphous SiO₂/largely crystalline HfO₂ with an oxide layer of 50% Ca and 50% Sc", "family": "dipole layers between amorphous silica and largely crystalline hafnia", "design": {"dopant": "Sc", "codopant": "Ca", "share": 50}, "added_cations_1e14_per_cm2": {"Ca": 3.63, "Sc": 3.63}, "method": "Learned potentials made this structure. NEP89 quenched the two films, and PET-MAD relaxed them, and then, with every mass set to 25 u, melted the middle of the stack at 5000 K, held it at 3200 K for 4.5 ps, cooled it to 1400 K in 9 ps and then to 100 K, and relaxed it. r²SCAN at 500 eV (PAW, Γ point, dipole correction) then relaxed it for up to 12 steps, towards 0.12 eV/Å. Atoms tagged 0 stayed where the potentials put them, and those tagged 2 moved as one body. The undoped stacks' and crystalline oxides' values were calculated beforehand in the DFT code, with the same PAW files. A threshold shift is the vacuum step of a blank, which is the same stack with a layer of HfO₂, less this stack's.", "check_against_measurements": "This method missed its check: for six elements, differences between mean shifts were 0.32 V off, where 0.25 was allowed and predicting no change gives 0.44. That supports a large change's direction, and not its size. The other quantities are unchecked. No measured shift was compared for Ca. Measured with Sc alone, in other stacks: −0.05 V for a whole film of its oxide, with fixed charge taken out (Adachi et al., ECS Transactions 11(4), 157, 2007).", "limits": "There is no silicon channel, gate metal or fixed charge, and the layer was put at the interface by hand. The potentials have no explicit long-range electrostatics. PET-MAD's energies favour large dipoles more than r²SCAN's do, so it probably exaggerates differences between layers. The slab's free faces can set its gap. The melt's height is fixed by an assumed volume for each oxide, which the added thickness mostly repeats.", "note": "This is one small glass. Its step scatters from glass to glass by 0.6 to 1.2 V, depending on the layer, so only the mean of many is a prediction. A state's shares are as the DFT code divides it among the atoms, and another division would give other shares.", "zero_of_the_shifts": "The blank only adds HfO₂ to HfO₂, which should shift nothing, yet its vacuum step lies 0.26 ± 0.05 V from that of the stack with no layer, for an unknown cause. So the zero of these shifts is unsure by about that much, and those from the blank were mostly more negative than the measured ones.", "threshold_shift_of_all_cells_V": {"mean": -0.496, "standard_error": 0.076, "cells": 128, "mean_from_the_stack_with_no_layer": -0.231}, "r2SCAN": {"vacuum_step_hafnia_less_silica_eV": -2.236, "slab_gap_eV": 3.532, "highest_filled_state_shares": {"Si": 0.04, "O": 0.94, "Hf": 0.0, "Ca": 0.02, "Sc": 0.0}, "lowest_empty_state_shares": {"Si": 0.0, "O": 0.39, "Hf": 0.6, "Ca": 0.0, "Sc": 0.01}, "threshold_shift_V": 0.995, "largest_force_left_eV_per_angstrom": 0.11, "dopants": {"Ca": {"effective_coordination_number": 4.86, "oxygen_bond_angstrom": 2.336, "share_of_its_oxygens_on_Si": 0.68, "share_of_its_oxygens_on_Hf": 0.64}, "Sc": {"effective_coordination_number": 4.32, "oxygen_bond_angstrom": 2.033, "share_of_its_oxygens_on_Si": 0.6, "share_of_its_oxygens_on_Hf": 0.47}}, "Si_O_Si_bridges": 37, "oxygens_on_one_Si": 22, "O_O_bonds": 0}, "structure_from_the_learned_potentials": {"cell_angstrom": [10.5, 10.5, 29.0], "elements": "Si Si O O O O Si Si O Si Si Si O O Si O O O O O Si Si Si O Si Si O O Si Si O Si O O O O O Si Si O O O O O O O O O O O Si O Si O O O Si O O O Si O O O O O O O O Si Si O O O O O Hf Hf Hf O O O Hf O O O O O Hf O Hf O Hf O O O O Hf O O Hf O Hf Hf Hf O O Hf Hf O Hf O O O O O Hf O O O O O Hf Hf Hf O Hf O Hf O O O O O O Hf O O O O O Hf O Hf O Ca Ca O O O Sc O O Ca O Sc Ca O O O Sc Sc", "tags": "111011101000100000101010100111110001000011100110010010100101111001100101112111111212122221212121122212221112112222121112212121122211112222221121111111111111111111", "positions_angstrom": [[9.825, 4.934, 16.493], [8.188, 0.981, 9.385], [2.008, 5.71, 9.744], [2.651, 1.291, 7.392], [5.634, 2.337, 12.863], [8.107, 0.977, 12.765], [5.718, 8.13, 11.39], [8.625, 1.405, 6.283], [0.143, 4.405, 12.899], [2.862, 2.906, 7.323], [1.826, 6.92, 8.676], [10.411, 3.842, 6.233], [4.611, 2.519, 16.134], [6.499, 3.457, 7.556], [7.624, 4.631, 7.6], [4.256, 3.054, 6.401], [7.015, 5.874, 6.776], [8.949, 10.359, 5.86], [5.82, 6.856, 12.392], [7.37, 8.236, 5.734], [9.524, 0.637, 12.035], [3.783, 0.12, 7.43], [2.854, 4.382, 10.164], [3.461, 9.398, 6.399], [0.347, 3.489, 11.6], [7.291, 8.768, 8.941], [8.755, 1.414, 7.926], [8.807, 5.978, 19.44], [9.046, 7.603, 15.945], [8.238, 3.873, 10.309], [10.36, 2.025, 12.172], [3.847, 6.885, 16.086], [2.096, 7.242, 5.53], [6.136, 8.044, 8.051], [7.091, 1.838, 5.797], [4.335, 8.008, 14.997], [9.135, 4.276, 7.146], [0.604, 6.722, 6.017], [6.324, 7.329, 6.587], [3.176, 3.6, 8.781], [3.323, 0.346, 16.876], [10.286, 10.012, 12.93], [7.646, 2.369, 10.018], [7.843, 4.937, 9.164], [9.776, 2.42, 5.651], [7.06, 8.116, 10.417], [1.767, 8.297, 9.523], [1.421, 3.504, 6.816], [3.222, 7.095, 7.852], [9.858, 3.835, 10.36], [3.409, 7.758, 6.374], [8.639, 8.682, 7.982], [0.045, 10.029, 14.57], [4.869, 7.239, 5.865], [4.288, 8.095, 10.612], [10.0, 7.893, 5.752], [8.78, 8.806, 6.333], [2.614, 9.994, 11.352], [7.026, 10.352, 9.189], [7.62, 4.279, 11.729], [3.516, 1.458, 15.598], [2.476, 6.048, 15.963], [1.861, 3.45, 11.081], [5.224, 0.85, 7.205], [3.758, 9.966, 8.891], [4.243, 0.442, 14.527], [4.163, 4.608, 11.048], [0.204, 5.249, 5.396], [0.657, 6.54, 7.634], [3.077, 9.142, 10.117], [5.748, 2.313, 6.684], [9.276, 0.339, 10.447], [3.639, 2.292, 19.333], [8.702, 0.378, 17.748], [7.821, 2.521, 23.598], [0.897, 9.547, 19.88], [7.155, 6.061, 18.19], [4.65, 4.114, 19.442], [4.737, 7.836, 19.495], [3.565, 6.225, 19.664], [1.544, 9.667, 14.954], [2.571, 6.026, 23.592], [10.05, 7.763, 19.464], [10.263, 2.524, 23.541], [10.119, 6.358, 15.795], [7.823, 6.02, 23.593], [2.564, 9.525, 23.596], [10.217, 7.777, 21.584], [8.968, 7.773, 23.171], [0.948, 7.851, 17.988], [6.381, 9.521, 22.071], [6.089, 2.482, 19.981], [8.968, 0.77, 23.173], [0.448, 4.762, 17.72], [7.494, 4.268, 21.782], [0.852, 5.99, 19.905], [0.838, 0.652, 17.906], [3.715, 0.772, 23.171], [4.967, 0.771, 21.586], [7.496, 0.769, 21.785], [2.07, 9.579, 18.036], [4.968, 7.77, 21.584], [3.715, 7.774, 23.168], [3.717, 4.273, 23.173], [10.043, 0.769, 19.401], [6.171, 9.493, 19.996], [7.455, 2.509, 15.521], [1.131, 6.026, 22.065], [7.427, 9.47, 18.345], [6.117, 6.13, 19.934], [6.381, 6.02, 22.07], [7.495, 7.772, 21.783], [4.967, 4.272, 21.588], [10.218, 0.772, 21.585], [3.606, 9.602, 19.358], [10.264, 6.025, 23.538], [2.156, 6.075, 18.195], [9.946, 0.94, 15.121], [5.912, 0.202, 17.781], [2.245, 7.776, 21.777], [2.246, 0.776, 21.78], [8.313, 4.872, 16.997], [6.38, 2.518, 22.071], [8.999, 1.929, 16.49], [1.128, 9.526, 22.066], [0.743, 2.574, 19.955], [4.962, 0.862, 19.474], [10.259, 9.526, 23.541], [1.132, 2.524, 22.068], [2.57, 2.525, 23.597], [8.731, 7.841, 17.602], [10.087, 3.624, 15.607], [9.236, 2.675, 18.516], [6.034, 4.381, 18.029], [5.006, 9.521, 23.539], [8.968, 4.27, 23.169], [5.012, 2.521, 23.545], [5.014, 6.025, 23.544], [7.816, 9.522, 23.604], [2.246, 4.274, 21.782], [3.183, 4.411, 18.046], [10.008, 4.238, 19.528], [10.218, 4.27, 21.583], [6.244, 0.562, 13.405], [6.663, 10.066, 15.122], [8.566, 3.298, 13.566], [1.624, 4.267, 14.518], [7.644, 7.124, 15.387], [6.242, 4.725, 14.146], [9.578, 8.904, 15.254], [5.672, 4.201, 12.239], [5.146, 5.926, 16.14], [6.138, 7.866, 17.942], [3.027, 9.352, 13.316], [3.525, 7.751, 17.507], [5.98, 3.85, 15.978], [2.037, 2.569, 17.783], [8.878, 9.427, 19.764], [5.681, 9.5, 12.319], [2.189, 2.3, 15.365], [6.084, 6.696, 14.342], [5.103, 9.747, 16.091]]}, "structure_after_r2SCAN": {"cell_angstrom": [10.5, 10.5, 29.0], "elements": "Si Si O O O O Si Si O Si Si Si O O Si O O O O O Si Si Si O Si Si O O Si Si O Si O O O O O Si Si O O O O O O O O O O O Si O Si O O O Si O O O Si O O O O O O O O Si Si O O O O O Hf Hf Hf O O O Hf O O O O O Hf O Hf O Hf O O O O Hf O O Hf O Hf Hf Hf O O Hf Hf O Hf O O O O O Hf O O O O O Hf Hf Hf O Hf O Hf O O O O O O Hf O O O O O Hf O Hf O Ca Ca O O O Sc O O Ca O Sc Ca O O O Sc Sc", "tags": "111011101000100000101010100111110001000011100110010010100101111001100101112111111212122221212121122212221112112222121112212121122211112222221121111111111111111111", "positions_angstrom": [[9.484, 5.279, 16.388], [8.195, 0.974, 9.386], [1.988, 5.713, 9.749], [2.651, 1.291, 7.392], [5.751, 2.534, 12.871], [8.06, 0.902, 12.79], [5.686, 8.176, 11.333], [8.625, 1.405, 6.283], [0.003, 4.519, 12.77], [2.862, 2.906, 7.323], [1.826, 6.92, 8.676], [10.411, 3.842, 6.233], [4.33, 2.915, 15.922], [6.499, 3.457, 7.556], [7.624, 4.631, 7.6], [4.256, 3.054, 6.401], [7.015, 5.874, 6.776], [8.949, 10.359, 5.86], [5.737, 6.865, 12.296], [7.37, 8.236, 5.734], [9.496, 0.688, 12.065], [3.783, 0.12, 7.43], [2.833, 4.382, 10.157], [3.461, 9.398, 6.399], [0.299, 3.533, 11.548], [7.291, 8.768, 8.941], [8.755, 1.414, 7.926], [8.42, 6.373, 19.346], [8.598, 7.936, 15.93], [8.242, 3.858, 10.275], [10.281, 2.098, 12.184], [3.393, 7.182, 15.858], [2.096, 7.242, 5.53], [6.136, 8.044, 8.051], [7.091, 1.838, 5.797], [3.911, 8.353, 14.832], [9.135, 4.276, 7.146], [0.604, 6.722, 6.017], [6.324, 7.329, 6.587], [3.176, 3.6, 8.781], [3.058, 0.766, 16.725], [10.401, 10.205, 13.086], [7.639, 2.352, 10.031], [7.843, 4.937, 9.164], [9.776, 2.42, 5.651], [7.063, 8.121, 10.414], [1.749, 8.301, 9.519], [1.421, 3.504, 6.816], [3.222, 7.095, 7.852], [9.859, 3.781, 10.259], [3.409, 7.758, 6.374], [8.639, 8.682, 7.982], [-0.303, 10.293, 14.746], [4.869, 7.239, 5.865], [4.279, 8.114, 10.545], [10.0, 7.893, 5.752], [8.78, 8.806, 6.333], [2.592, 10.005, 11.334], [7.026, 10.352, 9.189], [7.642, 4.331, 11.678], [3.287, 1.817, 15.412], [1.97, 6.435, 15.781], [1.834, 3.466, 11.095], [5.224, 0.85, 7.205], [3.758, 9.966, 8.891], [3.971, 0.724, 14.38], [4.128, 4.639, 11.052], [0.204, 5.249, 5.396], [0.657, 6.54, 7.634], [3.061, 9.143, 10.099], [5.748, 2.313, 6.684], [9.281, 0.34, 10.483], [3.244, 2.709, 19.165], [8.386, 0.714, 17.673], [7.394, 2.929, 23.476], [0.473, 9.951, 19.738], [6.813, 6.476, 18.068], [4.277, 4.529, 19.295], [4.315, 8.238, 19.344], [3.159, 6.62, 19.57], [1.077, 9.881, 15.492], [2.145, 6.433, 23.47], [9.693, 8.188, 19.361], [9.836, 2.931, 23.419], [9.67, 6.722, 15.692], [7.396, 6.427, 23.471], [2.138, 9.932, 23.474], [9.79, 8.184, 21.462], [8.541, 8.18, 23.049], [0.582, 8.229, 17.875], [5.954, 9.928, 21.949], [5.663, 2.89, 19.845], [8.542, 1.178, 23.051], [0.085, 5.14, 17.626], [7.067, 4.675, 21.659], [0.46, 6.396, 19.796], [0.47, 1.11, 17.772], [3.288, 1.18, 23.049], [4.54, 1.178, 21.464], [7.069, 1.176, 21.663], [1.621, 9.998, 17.652], [4.541, 8.178, 21.462], [3.288, 8.181, 23.046], [3.291, 4.68, 23.051], [9.69, 1.138, 19.325], [5.728, 9.895, 19.884], [7.202, 2.757, 15.511], [0.705, 6.433, 21.943], [7.039, 9.877, 18.276], [5.73, 6.543, 19.795], [5.954, 6.427, 21.948], [7.068, 8.18, 21.661], [4.54, 4.679, 21.466], [9.792, 1.18, 21.463], [3.197, 9.97, 19.06], [9.837, 6.432, 23.416], [1.773, 6.471, 18.086], [9.646, 1.253, 15.111], [5.569, 0.625, 17.678], [1.818, 8.184, 21.655], [1.82, 1.183, 21.658], [7.998, 5.148, 16.969], [5.954, 2.926, 21.949], [8.731, 2.3, 16.501], [0.702, 9.933, 21.944], [0.362, 2.976, 19.851], [4.523, 1.242, 19.322], [9.832, 9.933, 23.418], [0.705, 2.932, 21.946], [2.143, 2.932, 23.475], [8.4, 8.264, 17.566], [9.82, 3.972, 15.521], [8.816, 3.032, 18.496], [5.629, 4.864, 17.855], [4.579, 9.928, 23.416], [8.542, 4.677, 23.046], [4.585, 2.928, 23.423], [4.587, 6.432, 23.422], [7.39, 9.929, 23.482], [1.819, 4.682, 21.659], [2.829, 4.828, 17.883], [9.606, 4.635, 19.415], [9.791, 4.678, 21.461], [6.12, 0.669, 13.326], [6.355, 10.291, 15.114], [8.44, 3.354, 13.522], [1.402, 4.589, 14.397], [7.126, 7.394, 15.633], [6.267, 5.017, 14.102], [9.054, 9.197, 15.101], [5.701, 4.417, 12.199], [4.592, 6.107, 15.735], [5.748, 8.281, 17.809], [2.436, 9.758, 13.386], [3.191, 7.997, 17.323], [5.774, 4.173, 15.858], [1.718, 2.973, 17.586], [8.45, 9.821, 19.722], [5.712, 9.529, 12.272], [1.917, 2.569, 15.122], [5.778, 6.945, 14.256], [4.755, 10.026, 16.035]]}, "run_times": ["melt and quench of 2 cells with the learned potential PET-MAD, 64 runs (162 atoms): 2,606 to 8,072 s each on 4 vCPUs (AMD EPYC, Intel Xeon).", "r²SCAN relaxation, 128 runs (162 atoms): 84 to 991 s each on 16 vCPUs (AMD EPYC, Intel Xeon).", "HSE06 single point, 4 runs (162 atoms): 425 to 813 s each on 16 vCPUs (AMD EPYC, Intel Xeon)."]}